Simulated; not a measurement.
{"formula": "Y4Ni2InGe4", "space_group": "C2/m", "property": "plasma frequency and Fermi velocity", "method": {"name": "r²SCAN", "program": "The DFT code and BoltzTraP2 26.3.1", "known_error": "In our tests on 28 metals, its plasma frequencies missed the measured ones by 13% in the median and were mostly too high, most of all in the magnets Fe and FeSn, at 1.7 and 2.6 times the measured."}, "notes": ["BoltzTraP2 interpolated the bands from 2119 irreducible k-points. The sums over the Fermi surface are at 300 K, without spin–orbit coupling. The plasma frequency is Drude's, unscreened. All electrons are taken to have one mean free path λ, which isn't calculated. Correlations that make electrons heavier are left out."], "values": {"plasma_frequency_eV": 2.5, "rms_fermi_velocity_1e5_m_per_s": 3.98, "resistivity_times_mean_free_path_1e-16_ohm_m2": 33.2, "lowest_plasma_frequency_eV": 2.08, "highest_plasma_frequency_eV": 2.91, "resistivity_times_mean_free_path_along_best_axis_1e-16_ohm_m2": 25.6, "resistivity_times_mean_free_path_along_worst_axis_1e-16_ohm_m2": 43.8}, "structure": {"cell": {"a": 15.491, "b": 4.227, "c": 7.034, "beta": 108.67}, "sites": [["Y", "4i", 0.345, 0, 0.0618], ["Y", "4i", 0.4072, 0, 0.6087], ["Ni", "4i", 0.2153, 0, 0.6491], ["In", "2a", 0, 0, 0], ["Ge", "4i", 0.0646, 0, 0.662], ["Ge", "4i", 0.2063, 0, 0.2785]], "relaxed_in": "r²SCAN", "starting_structure": "a calculated one, made by putting other elements into a structure from the Materials Project or the Crystallography Open Database and relaxing it with the learned potential PET-OMat"}, "ground_state": {"method": "r²SCAN", "program": "dft", "energy_above_hull_meV_per_atom": 0, "magnetic_order": "none"}, "notes_on_the_results": {"notes": ["The plasma frequency is 2.91 eV along b, 2.44 at 18° from [101] and 2.08 at 25° from [10−1], with a root mean square of 2.50. On their own k-mesh, these sums have 0.30 states per eV and atom at the Fermi level.", "The resistivity times λ is 25.6 × 10⁻¹⁶ Ω m² along b, 34.9 at 12° from [101] and 43.8 at 20° from c, with a harmonic mean of 33.2."]}, "run_times": {"this_property": ["r²SCAN single point with band energies, 8 runs (11 atoms, 225 k-points): from 10 s (bands at 112 k-points) to 38 s (bands at 787 k-points) on 16 vCPUs (AMD EPYC), summing to 3.4 min.", "BoltzTraP2, band interpolation and Boltzmann transport, 4 runs (11 atoms, 5 bands): from 2 s (112 irreducible k-points) to 25 s (2,119 irreducible k-points) on 4 vCPUs (AMD EPYC), summing to 34 s.", "Together these used 57 vCPU-minutes."]}}